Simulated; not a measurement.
{"formula": "CaAgScTe3", "space_group": "C2/m", "property": "spin–orbit splittings at the band edges", "method": {"name": "r²SCAN with spin–orbit coupling", "program": "dft", "known_error": "In our tests on 11 semiconductors with no atom heavier than tellurium, r²SCAN's split-off energies were typically 5% under the measured ones (in Carrier and Wei, arXiv:cond-mat/0403409), while its gaps are usually too narrow, and its spin splittings have had only one test against measurement (Sakano et al., arXiv:1205.3005)."}, "notes": ["The bands, and so the gap, were made self-consistent with spin–orbit coupling, with no atom moved.", "The crystal has an inversion, which with time reversal keeps every level twofold, so no band's spins are split.", "Coordinates of k are in the reciprocal axes of the conventional cell.", "The remaining notes are on the crystal's structure and ground state.", "r²SCAN+rVV10 puts Cu's and Ag's filled d levels too high, so such a compound's gap is typically 0.6 to 1.1 eV too narrow, and can close.", "With spin–orbit coupling a gap in r²SCAN+rVV10 is usually too narrow, so it needn't be nearer the real one than the gap without."], "caution": "Some of these results are doubtful; see the notes after them.", "structure": {"cell": {"a": 18.925, "b": 4.193, "c": 8.724, "beta": 102.19}, "sites": [["Ag", "4i", 0.0408, 0, 0.7135], ["Ca", "4i", 0.3717, 0, 0.9283], ["Sc", "4i", 0.3357, 0, 0.4117], ["Te", "2a", 0, 0, 0], ["Te", "2d", 0, 0.5, 0.5], ["Te", "4i", 0.1748, 0, 0.3601], ["Te", "4i", 0.1883, 0, 0.8333]], "relaxed_in": "r²SCAN+rVV10", "starting_structure": "a calculated one from the Open Quantum Materials Database"}, "values": {"r²SCAN_gap_without_the_coupling_eV": 0.33, "r²SCAN_gap_with_the_coupling_eV": 0.22, "valence_top_at": "Γ", "conduction_bottom_at": "zone-boundary point k = (1, 0, 0)", "valence_spin_splitting_meV": 0, "valence_spin_splitting_coefficient_α_eV_Å": 0, "conduction_spin_splitting_meV": 0, "conduction_spin_splitting_coefficient_α_eV_Å": 0}, "ground_state": {"method": "r²SCAN+rVV10", "program": "dft", "energy_above_hull_meV_per_atom": 63, "magnetic_order": "none"}, "notes_on_the_results": {"notes": ["In so narrow a gap the coupling may have inverted the bands, which this calculation doesn't check.", "Without the coupling, the valence edge at Γ has three levels within 601 meV. With it, the second pair of levels there lies 351 meV lower than the first, and the third 701 meV lower. The closest fit to one threefold level has a split-off energy of 321 meV. That doesn't count as a value, since levels so far apart may be unrelated, and fit by chance.", "Without the coupling, the conduction edge isn't a threefold level that lies clear of the other bands, so it gets no split-off energy."]}, "run_times": {"this_property": ["r²SCAN single point, 2 runs (12 atoms): 11 s (36 k-points) and 27 s (135 k-points) on 4 vCPUs (Intel Xeon).", "r²SCAN single point with band energies (12 atoms, 80 k-points, bands at 147 k-points): 32 s on 16 vCPUs (Intel Xeon).", "r²SCAN single point with band energies, 2 runs (12 atoms, 80 k-points): 20 s (bands at 11 k-points) and 22 s (bands at 24 k-points) on 4 vCPUs (AMD EPYC).", "r²SCAN+SOC single point with band energies (12 atoms, 60 k-points, with a search for the band edges over many further k-points): 36 s on 16 vCPUs (Intel Xeon).", "Together these used 23 vCPU-minutes."]}}